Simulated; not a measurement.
{"formula": "Y4Ru3Au", "space_group": "P4/mmm", "property": "electric field gradients and quadrupole couplings", "method": {"name": "r²SCAN", "program": "dft", "known_error": "These runs use's own PAW data, which differ from the ground state's."}, "notes": ["The gradients are for atoms at rest. Vzz is the tensor's principal value of largest size. A coupling is the size of eQVzz/h, for the isotope's tabulated quadrupole moment Q (Stone, IAEA, INDC(NDS)-0833, 2021). A site's number counts its element's sites in the structure's order.", "Spin–orbit coupling is left out, which can move the gradients at and beside Au. In our tests it moved some heavy elements' by next to nothing, and Bi's in Bi₂Se₃ by over half."], "caution": "Some of these results are doubtful; see the notes after them.", "values": {"sites": {"Y1": {"Vzz_1e21_V_per_m2": 0.36, "asymmetry": 0.0}, "Y2": {"Vzz_1e21_V_per_m2": 2.54, "asymmetry": 0.0}, "Ru1": {"Vzz_1e21_V_per_m2": 0.56, "asymmetry": 0.0, "isotope": "101Ru", "quadrupole_coupling_size_MHz": 6.24, "highest_NQR_line_MHz": 1.87}, "Ru2": {"Vzz_1e21_V_per_m2": 2.38, "asymmetry": 0.0, "isotope": "101Ru", "quadrupole_coupling_size_MHz": 26.5, "highest_NQR_line_MHz": 7.94}, "Au": {"Vzz_1e21_V_per_m2": -18.1, "asymmetry": 0.0, "Vzz_axis": "along c", "isotope": "197Au", "quadrupole_coupling_size_MHz": 239, "highest_NQR_line_MHz": 119}}}, "structure": {"cell": {"a": 3.438, "c": 13.788}, "sites": [["Y", "2g", 0, 0, 0.1209], ["Y", "2g", 0, 0, 0.3621], ["Ru", "1c", 0.5, 0.5, 0], ["Ru", "2h", 0.5, 0.5, 0.248], ["Au", "1d", 0.5, 0.5, 0.5]], "relaxed_in": "r²SCAN", "starting_structure": "a guess, made by putting other elements into another crystal's structure, and relaxing or resizing it with learned potentials"}, "ground_state": {"method": "r²SCAN", "program": "dft", "energy_above_hull_meV_per_atom": 5, "magnetic_order": "none"}, "notes_on_the_results": {"notes": ["By Löwdin's projections in the DFT code, Au's d orbitals hold 9.61 electrons, and dxy + dx²−y² − (dxz + dyz)/2 − dz² is +0.03, with z along the axis of Vzz. These counts move charge from anions to cations, so they compare only between sites with like neighbours, and to about 0.03 electron. A positive imbalance makes Vzz more positive, but uneven p orbitals, which aren't counted, often outweigh it.", "The gradient at Au is less sure than the known error says. Those of linear gold(I) were 11 to 38% too small, and those of square-planar gold(III) up to 1.9 mm/s off, most of all where the measured one is near zero.", "At Y1, Y2, Ru1 and Ru2, a coarser mesh of k-points may change the gradient by up to a quarter, or by 0.04 × 10²¹ V/m² where it is small."]}, "run_times": {"this_property": ["r²SCAN single point with electric field gradients (8 atoms, 2,312 k-points): 38 s on 4 vCPUs (Intel Xeon).", "r²SCAN single point with electric field gradients on a coarser k-mesh as a check (8 atoms, 1,176 k-points): 26 s on 4 vCPUs (Intel Xeon).", "r²SCAN single point (8 atoms, 588 k-points): 24 s on 4 vCPUs (AMD EPYC).", "Together these used 5.9 vCPU-minutes."]}}